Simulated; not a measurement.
{"material": "amorphous SiO₂/largely crystalline HfO₂ with an oxide layer of 75% Ti and 25% Ho", "family": "dipole layers between amorphous silica and largely crystalline hafnia", "design": {"dopant": "Ho", "codopant": "Ti", "share": 75}, "added_cations_1e14_per_cm2": {"Ho": 1.81, "Ti": 5.44}, "method": "Learned potentials made this structure. NEP89 quenched the two films, and PET-MAD relaxed them, and then, with every mass set to 25 u, melted the middle of the stack at 5000 K, held it at 3200 K for 4.5 ps, cooled it to 1400 K in 9 ps and then to 100 K, and relaxed it. r²SCAN in our DFT code at 500 eV (PAW, Γ point, dipole correction) then relaxed it for up to 12 steps, towards 0.12 eV/Å. Atoms tagged 0 stayed where the potentials put them, and those tagged 2 moved as one body. The undoped stacks' and crystalline oxides' values were calculated beforehand in our DFT code, with the same PAW files. A threshold shift is the vacuum step of a blank, which is the same stack with a layer of HfO₂, less this stack's. The learned potential is poor for open 4f shells, so it melted Y in place of Ho, and only the DFT relaxation tells the two apart. There Ho is trivalent, with its 4f electrons held in the core, so their levels are left out of the gap.", "check_against_measurements": "This method missed its check: for six elements, differences between mean shifts were 0.32 V off, where 0.25 was allowed and predicting no change gives 0.44. That supports a large change's direction, and not its size. The other quantities are unchecked. No measured shift was compared for Ho. Measured with Ti alone, in other stacks: about +0.25 V for 1 nm of its oxide (Maeng et al., Applied Physics Letters 96, 082905, 2010).", "limits": "There is no silicon channel, gate metal or fixed charge, and the layer was put at the interface by hand. The potentials have no explicit long-range electrostatics. PET-MAD's energies favour large dipoles more than r²SCAN's do, so it probably exaggerates differences between layers. The slab's free faces can set its gap. The melt's height is fixed by an assumed volume for each oxide, which the added thickness mostly repeats.", "note": "This is one small glass. Its step scatters from glass to glass by 0.6 to 1.2 V, depending on the layer, so only the mean of many is a prediction. A state's shares are as our DFT code divides it among the atoms, and another division would give other shares.", "caution": "Some of these results are doubtful; see the notes after them.", "zero_of_the_shifts": "The blank only adds HfO₂ to HfO₂, which should shift nothing, yet its vacuum step lies 0.26 ± 0.05 V from that of the stack with no layer, for an unknown cause. So the zero of these shifts is unsure by about that much, and those from the blank were mostly more negative than the measured ones. This layer's mean shift is negative from the blank and positive from the stack with no layer, so the calculation doesn't show which way it moves a threshold.", "threshold_shift_of_all_cells_V": {"mean": -0.212, "standard_error": 0.063, "cells": 127, "mean_from_the_stack_with_no_layer": 0.057}, "r2SCAN": {"vacuum_step_hafnia_less_silica_eV": -1.224, "slab_gap_eV": 2.978, "highest_filled_state_shares": {"O": 0.93, "Si": 0.01, "Hf": 0.06, "Ti": 0.0, "Ho": 0.0}, "lowest_empty_state_shares": {"O": 0.22, "Si": 0.01, "Hf": 0.03, "Ti": 0.74, "Ho": 0.0}, "threshold_shift_V": 0.256, "largest_force_left_eV_per_angstrom": 0.093, "dopants": {"Ho": {"effective_coordination_number": 5.13, "oxygen_bond_angstrom": 2.273, "share_of_its_oxygens_on_Si": 0.2, "share_of_its_oxygens_on_Hf": 0.8}, "Ti": {"effective_coordination_number": 4.34, "oxygen_bond_angstrom": 1.876, "share_of_its_oxygens_on_Si": 0.29, "share_of_its_oxygens_on_Hf": 0.75}}, "Si_O_Si_bridges": 41, "oxygens_on_one_Si": 14, "O_O_bonds": 0}, "structure_from_the_learned_potentials": {"cell_angstrom": [10.5, 10.5, 29.0], "elements": "O O O Si O O Si O O Si Si Si O O Si Si O Si O Si O Si Si Si O O Si O Si O O O Si Si O O Si O O Si O O Si O O O O O O O O O O Si O Si Si O O Si O O O O O O O O Si O O O O Hf Hf O O O O O O O O Hf Hf O O Hf O O O Hf O O O O Hf Hf O O O O Hf O Hf O O O Hf O Hf Hf O O O O O Hf Hf Hf O O O Hf Hf O O Hf O Hf O O O Hf O Hf O O O O Hf O Hf O O O Ti O O O O Ti O Ti Ho O Ti O Ti O O O Ho O O Ti O", "tags": "01101111001111000100001000001101110101111011110100001100111001111000101021211221222121121211111111222211122221221211122112212211122222112112221111111111111111111111111", "positions_angstrom": [[9.99, 1.163, 5.383], [5.561, 0.344, 13.231], [6.354, 2.222, 16.086], [6.334, 0.602, 7.173], [10.453, 8.521, 9.312], [8.989, 9.285, 13.2], [9.263, 3.488, 11.323], [0.707, 9.171, 11.64], [8.33, 4.993, 7.876], [7.31, 4.896, 9.14], [10.388, 1.656, 9.287], [4.198, 8.743, 9.849], [8.954, 1.033, 9.64], [10.253, 4.648, 12.217], [10.016, 8.405, 7.764], [2.273, 7.023, 6.993], [2.165, 5.665, 6.095], [8.091, 8.418, 12.047], [5.89, 4.426, 8.459], [10.462, 2.546, 6.172], [2.137, 4.033, 8.164], [7.879, 7.685, 5.95], [3.435, 2.722, 13.008], [8.198, 4.75, 6.259], [9.816, 9.944, 7.263], [5.176, 10.099, 6.621], [4.969, 8.501, 6.843], [7.59, 0.715, 6.154], [5.283, 0.761, 11.676], [6.584, 6.115, 9.973], [8.616, 7.689, 7.387], [6.685, 1.134, 10.943], [1.387, 4.769, 11.875], [0.146, 9.069, 13.154], [2.608, 6.528, 8.518], [8.162, 4.09, 10.27], [9.007, 10.452, 5.938], [2.195, 3.449, 12.244], [3.984, 4.982, 10.032], [7.628, 0.237, 9.996], [6.553, 9.219, 16.054], [3.49, 7.952, 6.398], [5.097, 5.988, 10.686], [0.471, 7.683, 14.024], [10.458, 2.844, 10.401], [2.82, 1.352, 13.611], [8.546, 9.016, 5.186], [2.072, 6.001, 12.648], [6.987, 0.029, 8.538], [0.841, 7.789, 7.042], [8.214, 6.169, 5.416], [1.482, 3.083, 5.811], [4.443, 7.467, 10.795], [3.247, 9.772, 16.936], [6.249, 7.796, 6.105], [5.566, 3.624, 7.06], [2.57, 5.128, 9.28], [7.948, 9.313, 10.712], [0.972, 0.495, 9.629], [2.477, 4.132, 6.58], [10.492, 2.224, 7.755], [4.028, 3.586, 14.232], [4.699, 10.079, 10.673], [2.592, 8.997, 9.668], [6.68, 8.094, 12.729], [5.664, 2.043, 7.373], [4.088, 3.887, 6.432], [4.992, 8.235, 8.432], [1.079, 9.428, 10.077], [6.736, 4.058, 6.012], [1.371, 5.156, 10.328], [9.41, 3.754, 5.829], [3.496, 0.444, 21.8], [8.897, 0.268, 19.68], [2.083, 5.7, 22.285], [2.948, 8.844, 13.361], [2.284, 9.141, 20.19], [8.704, 2.202, 23.765], [8.706, 9.198, 23.766], [2.042, 6.254, 15.494], [0.968, 0.451, 22.0], [6.219, 3.952, 22.0], [0.646, 9.202, 23.812], [6.155, 6.384, 13.654], [10.0, 0.45, 23.392], [10.066, 9.122, 19.408], [9.142, 4.773, 15.108], [2.084, 9.2, 22.285], [5.77, 5.905, 17.336], [8.705, 5.702, 23.767], [9.979, 6.255, 17.254], [8.987, 4.056, 19.655], [7.777, 2.254, 19.949], [9.075, 7.14, 12.012], [2.143, 5.639, 20.125], [2.476, 0.349, 17.836], [3.412, 7.566, 19.55], [6.581, 1.98, 18.102], [8.747, 7.445, 21.808], [3.454, 9.198, 23.758], [8.748, 0.446, 21.809], [0.645, 2.201, 23.813], [0.716, 7.598, 16.365], [1.761, 7.251, 18.083], [7.918, 5.87, 16.517], [6.22, 0.453, 22.0], [3.494, 3.948, 21.802], [0.966, 3.95, 21.997], [4.747, 7.45, 23.387], [7.825, 0.338, 18.026], [7.336, 9.202, 22.293], [2.082, 2.202, 22.285], [7.55, 9.161, 20.128], [5.893, 2.201, 23.813], [2.683, 4.549, 17.829], [7.688, 7.496, 17.992], [4.116, 8.621, 17.634], [4.747, 0.45, 23.385], [10.0, 3.95, 23.391], [1.734, 0.508, 19.593], [2.461, 2.276, 20.155], [0.969, 7.45, 21.999], [6.22, 7.452, 22.002], [3.4, 4.005, 19.607], [4.747, 3.95, 23.386], [5.894, 5.7, 23.814], [9.681, 8.984, 16.225], [6.207, 9.146, 18.305], [8.096, 7.146, 14.824], [7.334, 2.202, 22.292], [3.452, 2.199, 23.756], [3.454, 5.702, 23.757], [0.647, 5.699, 23.812], [9.999, 7.45, 23.391], [10.495, 1.339, 19.437], [8.901, 7.559, 19.631], [3.496, 7.446, 21.8], [5.331, 0.507, 18.217], [10.049, 5.887, 19.866], [8.744, 3.949, 21.809], [7.335, 5.701, 22.294], [5.894, 9.203, 23.813], [5.932, 0.452, 15.17], [6.464, 4.996, 15.19], [5.289, 5.456, 12.179], [0.679, 10.316, 14.015], [2.476, 10.27, 14.322], [4.35, 6.696, 14.504], [7.762, 5.134, 12.984], [5.185, 8.334, 19.746], [7.508, 5.633, 20.139], [2.596, 7.1, 13.944], [0.119, 3.858, 18.573], [0.926, 5.485, 18.551], [7.751, 3.241, 14.356], [4.433, 2.151, 11.813], [6.092, 5.195, 18.921], [4.604, 5.738, 19.802], [9.211, 5.94, 13.506], [3.971, 0.073, 15.702], [7.94, 0.513, 14.847], [5.263, 3.452, 18.858], [4.06, 4.981, 15.923], [8.639, 2.637, 12.503], [2.079, 9.116, 15.98], [8.302, 9.251, 15.199], [7.761, 4.22, 17.98]]}, "structure_after_r2SCAN": {"cell_angstrom": [10.5, 10.5, 29.0], "elements": "O O O Si O O Si O O Si Si Si O O Si Si O Si O Si O Si Si Si O O Si O Si O O O Si Si O O Si O O Si O O Si O O O O O O O O O O Si O Si Si O O Si O O O O O O O O Si O O O O Hf Hf O O O O O O O O Hf Hf O O Hf O O O Hf O O O O Hf Hf O O O O Hf O Hf O O O Hf O Hf Hf O O O O O Hf Hf Hf O O O Hf Hf O O Hf O Hf O O O Hf O Hf O O O O Hf O Hf O O O Ti O O O O Ti O Ti Ho O Ti O Ti O O O Ho O O Ti O", "tags": "01101111001111000100001000001101110101111011110100001100111001111000101021211221222121121211111111222211122221221211122112212211122222112112221111111111111111111111111", "positions_angstrom": [[9.99, 1.163, 5.383], [5.534, 0.312, 13.154], [6.366, 2.155, 15.943], [6.334, 0.602, 7.173], [10.451, 8.52, 9.306], [8.993, 9.224, 13.123], [9.268, 3.454, 11.292], [0.72, 9.162, 11.598], [8.33, 4.993, 7.876], [7.31, 4.896, 9.14], [10.408, 1.633, 9.272], [4.199, 8.727, 9.836], [8.994, 0.979, 9.644], [10.266, 4.602, 12.188], [10.016, 8.405, 7.764], [2.273, 7.023, 6.993], [2.165, 5.665, 6.095], [8.085, 8.357, 11.982], [5.89, 4.426, 8.459], [10.462, 2.546, 6.172], [2.137, 4.033, 8.164], [7.879, 7.685, 5.95], [3.435, 2.69, 12.891], [8.198, 4.75, 6.259], [9.816, 9.944, 7.263], [5.176, 10.099, 6.621], [4.969, 8.501, 6.843], [7.59, 0.715, 6.154], [5.296, 0.756, 11.606], [6.585, 6.116, 9.967], [8.616, 7.689, 7.387], [6.726, 1.104, 10.93], [1.391, 4.739, 11.817], [0.147, 9.032, 13.097], [2.608, 6.528, 8.518], [8.16, 4.066, 10.255], [9.007, 10.452, 5.938], [2.192, 3.401, 12.121], [3.966, 4.97, 10.016], [7.655, 0.202, 9.979], [6.524, 9.116, 15.907], [3.49, 7.952, 6.398], [5.087, 5.972, 10.662], [0.463, 7.629, 13.935], [10.466, 2.834, 10.367], [2.828, 1.292, 13.437], [8.546, 9.016, 5.186], [2.114, 5.941, 12.598], [6.987, 0.029, 8.538], [0.841, 7.789, 7.042], [8.214, 6.169, 5.416], [1.482, 3.083, 5.811], [4.44, 7.453, 10.787], [3.242, 9.653, 16.775], [6.249, 7.796, 6.105], [5.566, 3.624, 7.06], [2.555, 5.131, 9.271], [7.941, 9.255, 10.655], [1.012, 0.488, 9.597], [2.477, 4.132, 6.58], [10.492, 2.224, 7.755], [3.98, 3.542, 14.141], [4.702, 10.08, 10.618], [2.6, 8.978, 9.638], [6.678, 8.043, 12.679], [5.664, 2.043, 7.373], [4.088, 3.887, 6.432], [4.992, 8.235, 8.432], [1.096, 9.421, 10.044], [6.736, 4.058, 6.012], [1.328, 5.183, 10.288], [9.41, 3.754, 5.829], [3.494, 0.312, 21.608], [8.875, 0.161, 19.493], [2.082, 5.568, 22.093], [2.948, 8.802, 13.219], [2.285, 9.018, 20.004], [8.702, 2.07, 23.573], [8.704, 9.066, 23.574], [2.022, 6.15, 15.376], [0.966, 0.319, 21.808], [6.218, 3.82, 21.808], [0.645, 9.07, 23.62], [6.159, 6.323, 13.597], [9.998, 0.318, 23.2], [10.071, 9.021, 19.252], [9.16, 4.709, 15.014], [2.083, 9.068, 22.093], [5.719, 5.826, 17.221], [8.703, 5.57, 23.575], [9.948, 6.2, 17.144], [8.991, 3.929, 19.464], [7.748, 2.133, 19.774], [9.052, 7.071, 11.936], [2.122, 5.49, 19.946], [2.406, 0.188, 17.666], [3.417, 7.455, 19.385], [6.561, 1.888, 17.948], [8.746, 7.313, 21.616], [3.452, 9.066, 23.566], [8.746, 0.314, 21.617], [0.644, 2.069, 23.621], [0.699, 7.518, 16.229], [1.756, 7.137, 17.928], [7.906, 5.786, 16.41], [6.218, 0.321, 21.808], [3.493, 3.816, 21.61], [0.965, 3.818, 21.805], [4.746, 7.318, 23.195], [7.806, 0.239, 17.839], [7.334, 9.07, 22.101], [2.081, 2.07, 22.093], [7.552, 9.041, 19.936], [5.892, 2.069, 23.621], [2.687, 4.44, 17.656], [7.673, 7.4, 17.826], [4.124, 8.51, 17.463], [4.745, 0.318, 23.193], [9.998, 3.818, 23.199], [1.673, 0.375, 19.424], [2.445, 2.132, 19.953], [0.968, 7.318, 21.807], [6.219, 7.32, 21.81], [3.379, 3.866, 19.43], [4.746, 3.818, 23.194], [5.893, 5.568, 23.622], [9.689, 8.92, 16.118], [6.194, 9.041, 18.142], [8.094, 7.061, 14.728], [7.333, 2.07, 22.1], [3.451, 2.067, 23.564], [3.453, 5.57, 23.565], [0.646, 5.567, 23.62], [9.998, 7.318, 23.199], [10.452, 1.268, 19.278], [8.916, 7.441, 19.45], [3.495, 7.314, 21.608], [5.313, 0.411, 18.025], [10.045, 5.749, 19.717], [8.743, 3.817, 21.617], [7.333, 5.569, 22.102], [5.892, 9.071, 23.621], [5.927, 0.382, 15.067], [6.461, 4.909, 15.101], [5.281, 5.403, 12.141], [0.68, 10.27, 13.968], [2.492, 10.226, 14.181], [4.355, 6.659, 14.457], [7.762, 5.055, 12.912], [5.184, 8.223, 19.588], [7.513, 5.519, 19.953], [2.625, 7.066, 13.878], [0.092, 3.766, 18.336], [0.918, 5.377, 18.388], [7.782, 3.187, 14.297], [4.474, 2.161, 11.722], [6.055, 5.094, 18.783], [4.574, 5.608, 19.667], [9.205, 5.877, 13.428], [3.958, 0.01, 15.576], [7.937, 0.424, 14.752], [5.237, 3.336, 18.696], [4.006, 4.912, 15.815], [8.668, 2.579, 12.464], [2.122, 8.956, 15.792], [8.29, 9.179, 15.109], [7.758, 4.112, 17.807]]}, "notes_on_the_results": {"known_limit": "Where our DFT code holds a lanthanide's 4f shell in the core, it uses pslibrary's PAW files with an added f projector. That projector was set by agreement with VASP, so a repeat in VASP isn't wholly independent. "}, "run_times": ["melt and quench of 2 cells with the learned potential PET-MAD, 64 runs (167 atoms): 1,998 to 6,622 s each on 4 vCPUs (AMD EPYC, Intel Xeon).", "r²SCAN relaxation in our DFT code, 128 runs (167 atoms): 124 to 1,223 s each on 16 vCPUs (AMD EPYC, Intel Xeon).", "HSE06 single point in our DFT code, 4 runs (167 atoms): 518 to 1,206 s each on 16 vCPUs (AMD EPYC, Intel Xeon)."]}